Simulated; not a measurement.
{"formula": "Mg2Rh2B", "space_group": "Cmmm", "property": "plasma frequency and Fermi velocity", "method": {"name": "r²SCAN", "program": "The DFT code and BoltzTraP2 26.3.1", "known_error": "In our tests on 28 metals, its plasma frequencies missed the measured ones by 13% in the median and were mostly too high, most of all in the magnets Fe and FeSn, at 1.7 and 2.6 times the measured."}, "notes": ["BoltzTraP2 interpolated the bands from 462 irreducible k-points. The sums over the Fermi surface are at 300 K, without spin–orbit coupling. The plasma frequency is Drude's, unscreened. All electrons are taken to have one mean free path λ, which isn't calculated. Correlations that make electrons heavier are left out."], "structure": {"cell": {"a": 5.803, "b": 8.219, "c": 2.986}, "sites": [["Mg", "4i", 0, 0.2905, 0], ["Rh", "4h", 0.2385, 0, 0.5], ["B", "2a", 0, 0, 0]], "relaxed_in": "r²SCAN", "starting_structure": "a calculated one from the Open Quantum Materials Database"}, "values": {"plasma_frequency_eV": 4.25, "rms_fermi_velocity_1e5_m_per_s": 7.06, "resistivity_times_mean_free_path_1e-16_ohm_m2": 20.2, "lowest_plasma_frequency_eV": 3.29, "highest_plasma_frequency_eV": 5.0, "resistivity_times_mean_free_path_along_best_axis_1e-16_ohm_m2": 16.1, "resistivity_times_mean_free_path_along_worst_axis_1e-16_ohm_m2": 33.1}, "ground_state": {"method": "r²SCAN", "program": "dft", "energy_above_hull_meV_per_atom": 0, "magnetic_order": "none"}, "notes_on_the_results": {"notes": ["The plasma frequency is 5.00 eV along b, 4.30 along c and 3.29 along a, with a root mean square of 4.25. On their own k-mesh, these sums have 0.20 states per eV and atom at the Fermi level.", "The resistivity times λ is 16.1 × 10⁻¹⁶ Ω m² along b, 17.8 along c and 33.1 along a, with a harmonic mean of 20.2.", "The remaining notes are on the crystal's structure and ground state.", "The crystal's relaxation began in space group Pbam with 10 atoms in the primitive cell, and ended within 0.03 Å of the higher symmetry of space group Cmmm."]}, "run_times": {"this_property": ["r²SCAN single point with band energies, 3 runs (5 atoms, 600 k-points): from 11 s (bands at 176 k-points) to 16 s (bands at 462 k-points) on 4 vCPUs (AMD EPYC), summing to 40 s.", "BoltzTraP2, band interpolation and Boltzmann transport, 2 runs (5 atoms, 4 bands): 9 s (462 irreducible k-points) and 10 s (176 irreducible k-points) on 4 vCPUs (AMD EPYC).", "Together these used 3.9 vCPU-minutes."]}}